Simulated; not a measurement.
{"formula": "CaCo3Rh3As4", "space_group": "P-6m2", "property": "electric field gradients and quadrupole couplings", "method": {"name": "r²SCAN", "program": "dft", "known_error": "In our tests on 74 crystals, none a known magnet or with a U, 83 quadrupole couplings lay typically 10% from the measured ones, but small ones can be far off, and in four salts with nearly degenerate d orbitals Fe's Mössbauer splittings were mostly 1.6 to 3 times too large."}, "notes": ["The gradients are for atoms at rest. Vzz is the tensor's principal value of largest size. A coupling is the size of eQVzz/h, for the isotope's tabulated quadrupole moment Q (Stone, IAEA, INDC(NDS)-0833, 2021). A site's number counts its element's sites in the structure's order.", "The remaining notes are on the crystal's structure and ground state.", "r²SCAN puts the magnetic metals Cr, Fe and Co too low in energy beside many of their compounds, so one that has been made can seem unstable, most of all where that element is among its competing phases.", "A non-collinear magnetic order, of which none was calculated, may be lower.", "r²SCAN can give a metal moments that are too large, or that the real one lacks, and can choose the wrong order."], "caution": "Some of these results are doubtful; see the notes after them.", "values": {"sites": {"Ca": {"Vzz_1e21_V_per_m2": -1.61, "asymmetry": 0.05, "isotope": "43Ca", "quadrupole_coupling_size_MHz": 1.59, "highest_NQR_line_MHz": 0.34}, "Co": {"Vzz_1e21_V_per_m2": -1.15, "asymmetry": 0.28, "isotope": "59Co", "quadrupole_coupling_size_MHz": 11.7, "highest_NQR_line_MHz": 2.48}, "Rh": {"Vzz_1e21_V_per_m2": -5.12, "asymmetry": 0.5}, "As1": {"Vzz_1e21_V_per_m2": 2.5, "asymmetry": 0.2, "Vzz_axis": "along c", "isotope": "75As", "quadrupole_coupling_size_MHz": 18.8, "highest_NQR_line_MHz": 9.45}, "As2": {"Vzz_1e21_V_per_m2": -3.12, "asymmetry": 0.67, "Vzz_axis": "at right angles to c", "isotope": "75As", "quadrupole_coupling_size_MHz": 23.5, "highest_NQR_line_MHz": 12.6}}}, "structure": {"cell": {"a": 7.01, "c": 3.765}, "sites": [["Ca", "1a", 0, 0, 0], ["Co", "3k", 0.2057, 0.7943, 0.5], ["Rh", "3j", 0.5322, 0.4678, 0], ["As", "1c", "1/3", "2/3", 0], ["As", "3k", 0.8178, 0.1822, 0.5]], "relaxed_in": "r²SCAN", "starting_structure": "a calculated one from the Open Quantum Materials Database"}, "ground_state": {"method": "r²SCAN", "program": "dft", "energy_above_hull_meV_per_atom": 41, "magnetic_order": "antiferromagnetic"}, "notes_on_the_results": {"notes": ["By Löwdin's projections, As1's p orbital along the axis of Vzz holds 1.25 electrons, and the two across it 1.25 each on average; As2's p orbital along the axis of Vzz holds 1.25 electrons, and the two across it 1.21 each on average. These counts move charge from anions to cations, so they compare only between sites with like neighbours, and to about 0.03 electron. In our tests an imbalance of under 0.2 electron followed the gradient poorly.", "At Ca, Co and Rh, a coarser mesh of k-points may change the gradient by up to a quarter, or by 0.04 × 10²¹ V/m² where it is small.", "The gradients are those of the magnetic state, whose order, uneven filling of the orbitals or slight distortion can give a site a gradient or an asymmetry that the structure's symmetry forbids. Where it makes a site's atoms differ, the largest is given. Vzz runs from −3.12 to −2.16 at As2, from −1.15 to −0.71 at Co and from −5.12 to −4.65 at Rh. An NQR line leaves out the hyperfine field of that order, which would split it.", "The remaining notes are on the crystal's structure and ground state.", "In its magnetic order, a distortion shifts atoms by up to 0.01 Å, which is averaged out in the structure that is given."]}, "run_times": {"this_property": ["r²SCAN single point with electric field gradients, 2 runs (22 atoms, spin-polarised): 4.5 min (300 k-points) and 10 min (600 k-points) on 16 vCPUs (Intel Xeon).", "r²SCAN single point (22 atoms, 384 k-points, spin-polarised): 11 min on 16 vCPUs (Intel Xeon).", "Together these used 6.8 vCPU-hours."]}}